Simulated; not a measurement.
{"formula": "Ba8Rh2Ag", "space_group": "C2/m", "property": "plasma frequency and Fermi velocity", "method": {"name": "r²SCAN", "program": "The DFT code and BoltzTraP2 26.3.1", "known_error": "In our tests on 28 metals, its plasma frequencies missed the measured ones by 13% in the median and were mostly too high, most of all in the magnets Fe and FeSn, at 1.7 and 2.6 times the measured."}, "notes": ["BoltzTraP2 interpolated the bands from 928 irreducible k-points. The sums over the Fermi surface are at 300 K, without spin–orbit coupling. The plasma frequency is Drude's, unscreened. All electrons are taken to have one mean free path λ, which isn't calculated. Correlations that make electrons heavier are left out.", "These are the figures of the magnetic order that is given, and can change much with that order."], "caution": "The crystal's structure or ground state is in some doubt; see the notes after the results.", "values": {"plasma_frequency_eV": 1.68, "rms_fermi_velocity_1e5_m_per_s": 2.69, "resistivity_times_mean_free_path_1e-16_ohm_m2": 49.9, "lowest_plasma_frequency_eV": 1.29, "highest_plasma_frequency_eV": 2.07, "resistivity_times_mean_free_path_along_best_axis_1e-16_ohm_m2": 31.9, "resistivity_times_mean_free_path_along_worst_axis_1e-16_ohm_m2": 82.0, "spin_polarisation_of_current_percent": -6}, "structure": {"cell": {"a": 17.161, "b": 8.048, "c": 7.614, "beta": 106.78}, "sites": [["Ba", "4i", 0.1791, 0, 0.3926], ["Ba", "4i", 0.4156, 0, 0.7158], ["Ba", "8j", 0.1369, 0.2439, 0.8589], ["Rh", "4i", 0.2694, 0, 0.7929], ["Ag", "2a", 0, 0, 0]], "relaxed_in": "r²SCAN", "starting_structure": "a calculated one from the Alexandria database"}, "ground_state": {"method": "r²SCAN", "program": "dft", "energy_above_hull_meV_per_atom": 94, "magnetic_order": "ferromagnetic", "kind_of_order_is_decided_in_this_method": false}, "notes_on_the_results": {"notes": ["The plasma frequency is 2.07 eV at 5° from c, 1.58 at 5° from the normal to the bc plane and 1.29 along b, with a root mean square of 1.68.", "The resistivity times λ is 31.9 × 10⁻¹⁶ Ω m² at 4° from c, 60.4 at 4° from the normal to the bc plane and 82.0 along b, with a harmonic mean of 49.9.", "The mean plasma frequency is 1.15 eV for the majority spin and 1.22 eV for the minority spin, which add in squares. In these sums the two spins have 0.36 and 0.32 states per eV and atom, with root-mean-square velocities of 2.53 and 2.85 × 10⁵ m/s. With one relaxation time, the current's spin polarisation is 6%, in favour of the minority spin.", "The remaining notes are on the crystal's structure and ground state.", "The magnetic order is undecided, since no order with opposed spins was tried. DFT often gives a metal weak moments that the real one lacks, so this one's may not be real."]}, "run_times": {"this_property": ["r²SCAN single point with band energies, 8 runs (11 atoms, 192 k-points, spin-polarised): from 45 s (bands at 46 k-points) to 4.8 min (bands at 320 k-points) on 16 vCPUs, summing to 18 min.", "BoltzTraP2, band interpolation and Boltzmann transport, 4 runs (11 atoms): from 3 s (16 bands, 46 irreducible k-points) to 8 s (17 bands, 928 irreducible k-points) on 4 vCPUs (AMD EPYC), summing to 18 s.", "Together these used 4.9 vCPU-hours."]}}